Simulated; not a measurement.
{"formula": "V9GaGeSi", "space_group": "Pmm2", "property": "magnetic ground state among collinear orders", "method": {"name": "r²SCAN", "program": "dft", "known_error": "On metals of V to Ni other than oxides and halides in our tests, it told rightly whether a magnet has a net moment or is an antiferromagnet in 82 of 96, made strong magnets' net moments 14% too large on average, and gave moments to 13 of 22 that have no magnetic order. Its competing phases and elements may have used any of our builds. Put on one zero, their energies agreed within 0.13 meV per atom in nine of ten, but about one magnetic run in fifty ended in another state."}, "notes": ["The moments are spins alone, and a site's is that within a sphere whose radius is about 0.4 of its atom's shortest bond.", "A label such as V1 counts that element's sites, in the structure's order.", "Moments that are too large can reverse the polarisation's sign, as they do in iron.", "In our tests r²SCAN made most magnetic metals' net moments too large, a few by over half. A weak moment can be several times too large, and even a large one may not be real."], "caution": "Some of these results are doubtful; see the notes after them.", "values": {"magnetic_order": "ferromagnetic", "kind_of_order_is_decided_in_this_method": false, "net_moment_μB_per_formula_unit": 2.94, "magnetisation_T": 0.22, "site_moments_μB": {"V1": 0.31, "V2": 0.15, "V3": 0.17, "V4": 0.35, "V5": 0.23, "V6": 0.27, "V7": 0.19, "V8": 0.33, "V9": 0.19, "V10": 0.25, "V11": 0.25, "V12": 0.19}, "spin_polarisation_at_fermi_level_percent": -32, "list_of_orders": [{"order": "parallel spins", "energy_meV_per_magnetic_atom": 0}, {"order": "spins opposed in all of the V4–V9 pairs at 6.41 Å (0.2 μB on only 2/3 of the V)", "energy_meV_per_magnetic_atom": 3.0}, {"order": "no moments", "energy_meV_per_magnetic_atom": 7.9}]}, "structure": {"cell": {"a": 4.726, "b": 4.721, "c": 14.17}, "sites": [["V", "1a", 0, 0, 0], ["V", "1a", 0, 0, 0.1631], ["V", "1a", 0, 0, 0.3289], ["V", "1a", 0, 0, 0.4958], ["V", "1a", 0, 0, 0.6645], ["V", "1a", 0, 0, 0.8317], ["V", "2f", 0.2475, 0.5, 0.4099], ["V", "2f", 0.2503, 0.5, 0.7473], ["V", "2f", 0.2554, 0.5, 0.0841], ["V", "2h", 0.5, 0.2454, 0.9175], ["V", "2h", 0.5, 0.2475, 0.5804], ["V", "2h", 0.5, 0.2549, 0.2446], ["Ga", "1b", 0, 0.5, 0.5792], ["Ga", "1b", 0, 0.5, 0.9155], ["Ge", "1c", 0.5, 0, 0.4122], ["Ge", "1c", 0.5, 0, 0.7484], ["Si", "1b", 0, 0.5, 0.2467], ["Si", "1c", 0.5, 0, 0.0816]], "relaxed_in": "r²SCAN", "starting_structure": "a calculated one from the Materials Project"}, "ground_state": {"method": "r²SCAN", "program": "dft", "energy_above_hull_meV_per_atom": 19}, "notes_on_the_results": {"notes": ["By their coarse meshes of k-points, the list's energies can be several meV off.", "The polarisation is averaged over about 0.1 eV, and is negative since it favours the minority spin.", "The magnetic order is undecided, since the lowest states are too close to rank with confidence. One of them has opposed spins and no net moment, and the values are for another. DFT often gives a metal weak moments that the real one lacks, so this one's may not be real.", "This is the lowest state found from 56 collinear starts. The list's distances and energies, per magnetic atom, are from rougher runs with fewer k-points, on the structure relaxed from parallel spins. With the two compared states relaxed and with the full k-points, the best other state lies 2.5 meV per magnetic atom higher. The atoms that count as magnetic here are 8/9 of the V."]}}